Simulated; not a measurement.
{"material": "amorphous Ti₂Y₂O₇ on monolayer MoS₂", "family": "amorphous insulators on monolayer channels", "design": {"channel": "MoS2", "host": "Y", "guest": "Ti", "share": 0.5, "nitrogen": 0}, "what": "one periodic stack of amorphous Ti₂Y₂O₇ and monolayer MoS₂, with two interfaces", "formula": "Mo12Ti20Y20H8O74S24", "method": "A stack is periodic, with one perfect trigonal prismatic sheet of 12 formula units between the two faces of a film of the insulator. The film was melted and quenched alone by the learned potential PET-MAD, with every mass set to 25 u, and four hydrogens on each face, which extra anions balance (two H₂O in an oxide). Restraints kept it within 21 Å, the anions apart, and each hydrogen on an anion near its face. That potential, with D3's dispersion, laid the sheet on the film and set the stack's height. Then r²SCAN+rVV10 relaxed its atoms for up to about eight steps at Γ, and r²SCAN at one other k-point lined up the sheet and the film's middle by the potentials at their atoms. The insulator's edges are medians over 6 cells of the glass alone, which PET-MAD quenched and r²SCAN relaxed. They are from PBE0 with 1/ε∞ of exact exchange, in one snapshot of PET-MAD's zero-point and 300 K vibrations. The sheet is cut from the 2H crystal, as r²SCAN+rVV10 relaxes that. Its edges are the free sheet's in HSE06, each moved as spin–orbit coupling moves r²SCAN's. The code is our DFT code, but for the crystal, the spin–orbit shifts and the glass's ε∞, which are VASP's.", "check_against_measurements": {"summary": "This method failed its check, against 20 barriers for holes by photoemission on MoS₂ and WS₂ of one or more layers. A change of insulator was 1.31 eV off (root mean square), where 0.5 was allowed and predicting no change gives 1.28. The values were 1.0 eV off, and the worst, one each of TiO₂ and ZnO, 2.5 eV. Three changes of channel on silica were 0.95 eV off, against 0.57. Six conduction edges by internal photoemission were from 0.4 eV too low to 1.4 eV too high. These figures are from before hydrogen was tethered to the anions in the melt. The channel's gap, which the barrier for electrons subtracts, is unchecked, as are the density, the permittivity and the bonds.", "properties": {}}, "caveats": ["The barriers rest on the dipoles of the film's faces, which the potential and the assumed amount of hydrogen set, and the standard errors leave that out. The potential feels no long-range field, and nothing keeps a film unpolarised. So a stack's barriers are for the film's middle, between faces whose own can differ by 2 eV. An insulator that is grown on a sheet may meet it quite differently, and its screening of the sheet's gap isn't included.", "A stack has a gap if r²SCAN gives it over 0.3 eV at its one k-point. The others are averaged in, and the mean is unsound if they are the majority.", "By our own rule, a cell is partly crystallised if its cations' strongest Bragg peak is over half a perfect crystal's. Glassy ones have 0.15 to 0.4 of it, and some lie between.", "The hybrid's gaps of these glasses can miss those of real films by about 2 eV either way. Silica's is 9.9 eV against a measured 8.9 (Afanas'ev and Stesmans, 2000).", "The quick quench leaves defects in some films, such as molecules of water, or silicon with under four anions."], "against_photoemission": "This very pair wasn't compared. In the check's TiO₂ on monolayer MoS₂, the barrier for holes is within 0.1 eV of one group's measured value. In the check's TiO₂ on multilayer MoS₂, the barrier for holes is 2.49 eV above one group's measured value. Those two groups' measurements conflict by about 2.5 eV, once the calculated change with thickness is allowed for. This design may miss by another amount.", "this_stack": {"electron_barrier_ev": 2.156, "hole_barrier_ev": 0.976, "r2scan_gap_at_one_k_point_ev": 1.723}, "mean_of_all_stacks": {"electron_barrier_ev": 2.047, "hole_barrier_ev": 1.086, "percent_with_a_gap": 100.0}, "partly_crystallised": false, "strongest_bragg_peak_of_the_cations": 0.279, "closest_pair_across_without_hydrogen": {"atoms": "S–O", "angstrom": 2.96}, "hydrogens_on_no_anion": 0, "oxygens_with_two_or_more_hydrogens": 0, "quench_ps": 14.4, "structure_from_learned_potential": {"lattice_angstrom": [[11.0, 0.0, 0.0], [-5.5, 9.526, 0.0], [0.0, 0.0, 25.017]], "sites_fractional": [["Mo", 0.1636, 0.6717, 0.048], ["S", 0.8289, 0.3368, 0.9863], ["S", 0.8299, 0.3376, 0.1104], ["Mo", 0.3297, 0.0036, 0.0481], ["S", 0.9951, 0.6722, 0.9865], ["S", 0.9968, 0.6723, 0.1101], ["Mo", 0.163, 0.1705, 0.0468], ["S", 0.8298, 0.8374, 0.9853], ["S", 0.8299, 0.838, 0.1098], ["Mo", 0.3323, 0.5043, 0.0479], ["S", 0.9948, 0.1706, 0.9851], ["S", 0.9966, 0.1703, 0.1095], ["Mo", 0.4972, 0.8375, 0.0483], ["S", 0.1654, 0.5033, 0.9871], ["S", 0.164, 0.5043, 0.1099], ["Mo", 0.4967, 0.3368, 0.0476], ["S", 0.1635, 0.004, 0.9854], ["S", 0.1632, 0.0054, 0.1097], ["Mo", 0.6638, 0.6713, 0.0477], ["S", 0.3312, 0.3377, 0.9849], ["S", 0.3285, 0.3364, 0.1092], ["Mo", 0.8288, 0.0032, 0.0476], ["S", 0.4978, 0.6716, 0.9857], ["S", 0.4975, 0.6709, 0.1101], ["Mo", 0.6631, 0.1697, 0.0484], ["S", 0.3309, 0.8374, 0.9863], ["S", 0.3298, 0.8376, 0.1103], ["Mo", 0.8296, 0.504, 0.0481], ["S", 0.4974, 0.1693, 0.9864], ["S", 0.4962, 0.1703, 0.11], ["Mo", 0.9964, 0.8389, 0.0479], ["S", 0.664, 0.5041, 0.9855], ["S", 0.6635, 0.5048, 0.1098], ["Mo", 0.9956, 0.3364, 0.048], ["S", 0.6624, 0.0041, 0.9861], ["S", 0.6635, 0.0038, 0.1103], ["O", 0.6067, 0.8458, 0.5897], ["Y", 0.9465, 0.662, 0.8456], ["O", 0.3385, 0.3534, 0.4418], ["Y", 0.5143, 0.4996, 0.509], ["O", 0.3107, 0.9504, 0.5815], ["Y", 0.449, 0.1838, 0.5741], ["Y", 0.2381, 0.1347, 0.701], ["O", 0.0926, 0.4941, 0.4515], ["O", 0.3329, 0.2984, 0.5405], ["O", 0.8961, 0.1205, 0.7987], ["Ti", 0.9999, 0.6437, 0.3136], ["O", 0.4626, 0.4069, 0.3362], ["O", 0.575, 0.1185, 0.5161], ["O", 0.8623, 0.8258, 0.6202], ["O", 0.3858, 0.8796, 0.264], ["O", 0.0041, 0.0189, 0.7312], ["O", 0.5865, 0.1464, 0.6247], ["Y", 0.6692, 0.3234, 0.8017], ["Y", 0.9599, 0.5159, 0.6194], ["O", 0.3895, 0.2858, 0.6424], ["Y", 0.6886, 0.4487, 0.3745], ["O", 0.5909, 0.6067, 0.5969], ["O", 0.7298, 0.5564, 0.8263], ["Ti", 0.6767, 0.037, 0.809], ["O", 0.3523, 0.5748, 0.5608], ["O", 0.069, 0.406, 0.5828], ["Ti", 0.2503, 0.8575, 0.6479], ["Y", 0.9217, 0.7705, 0.6985], ["Y", 0.2479, 0.3642, 0.6048], ["Y", 0.5747, 0.0262, 0.6976], ["Ti", 0.5085, 0.0345, 0.4487], ["O", 0.8064, 0.6843, 0.5203], ["O", 0.4506, 0.3357, 0.2154], ["Y", 0.929, 0.1862, 0.7106], ["O", 0.6192, 0.9556, 0.4409], ["Ti", 0.6133, 0.763, 0.4304], ["O", 0.5029, 0.0263, 0.7989], ["O", 0.3586, 0.1052, 0.3005], ["O", 0.9136, 0.8667, 0.8282], ["O", 0.0955, 0.6942, 0.6709], ["O", 0.7488, 0.205, 0.8576], ["O", 0.0506, 0.7364, 0.7669], ["O", 0.2233, 0.6102, 0.763], ["O", 0.8087, 0.5371, 0.6682], ["Ti", 0.2233, 0.1761, 0.4807], ["Y", 0.6709, 0.7251, 0.8015], ["Ti", 0.0221, 0.3708, 0.514], ["Ti", 0.9248, 0.6284, 0.4997], ["O", 0.9259, 0.4592, 0.7932], ["O", 0.0772, 0.1617, 0.6344], ["O", 0.074, 0.7186, 0.5532], ["O", 0.4938, 0.271, 0.8634], ["Ti", 0.3096, 0.9297, 0.3192], ["O", 0.6419, 0.9037, 0.7576], ["O", 0.0824, 0.0683, 0.4316], ["O", 0.3822, 0.9398, 0.3865], ["Ti", 0.715, 0.3158, 0.4895], ["O", 0.4249, 0.6655, 0.4019], ["O", 0.887, 0.4573, 0.535], ["Y", 0.8847, 0.0707, 0.4577], ["Ti", 0.4518, 0.6855, 0.6136], ["Y", 0.3468, 0.3063, 0.8183], ["O", 0.835, 0.2235, 0.5053], ["O", 0.2208, 0.0813, 0.7909], ["O", 0.7978, 0.8667, 0.4101], ["O", 0.1205, 0.9456, 0.6459], ["O", 0.3815, 0.7947, 0.6473], ["Ti", 0.2098, 0.8905, 0.5192], ["Ti", 0.3115, 0.5132, 0.7397], ["Y", 0.7066, 0.0717, 0.5763], ["O", 0.8605, 0.6563, 0.348], ["O", 0.946, 0.4702, 0.3448], ["O", 0.3317, 0.9772, 0.7043], ["Ti", 0.0209, 0.046, 0.8054], ["O", 0.6459, 0.3405, 0.2965], ["O", 0.8109, 0.4891, 0.4475], ["O", 0.651, 0.8882, 0.8598], ["O", 0.1257, 0.2219, 0.8496], ["O", 0.5869, 0.5712, 0.4195], ["O", 0.3478, 0.8622, 0.487], ["O", 0.0108, 0.4227, 0.6919], ["O", 0.4969, 0.3222, 0.7504], ["Ti", 0.0161, 0.9986, 0.5969], ["O", 0.3891, 0.5445, 0.6707], ["O", 0.325, 0.0836, 0.4804], ["O", 0.2117, 0.4329, 0.359], ["O", 0.6174, 0.2299, 0.4246], ["O", 0.2037, 0.6911, 0.3337], ["Y", 0.2597, 0.7144, 0.4235], ["Ti", 0.4735, 0.2912, 0.2833], ["O", 0.9253, 0.2229, 0.3952], ["O", 0.2077, 0.324, 0.7388], ["Y", 0.5889, 0.4785, 0.6814], ["O", 0.4331, 0.5405, 0.7918], ["O", 0.0701, 0.7684, 0.4527], ["Ti", 0.0382, 0.3967, 0.3833], ["O", 0.8576, 0.9795, 0.5458], ["O", 0.1727, 0.834, 0.8703], ["Ti", 0.0483, 0.5641, 0.7403], ["O", 0.0201, 0.5215, 0.8871], ["O", 0.1192, 0.0096, 0.5379], ["O", 0.113, 0.8512, 0.3253], ["O", 0.6067, 0.7357, 0.4994], ["O", 0.7316, 0.1899, 0.7475], ["O", 0.775, 0.0732, 0.6551], ["O", 0.0856, 0.25, 0.5019], ["O", 0.6095, 0.3701, 0.5271], ["Y", 0.9695, 0.3105, 0.8523], ["Y", 0.2795, 0.919, 0.7946], ["Y", 0.9911, 0.8625, 0.3934], ["O", 0.9594, 0.6062, 0.2437], ["Ti", 0.386, 0.4719, 0.3861], ["O", 0.7054, 0.6819, 0.7223], ["Ti", 0.7322, 0.78, 0.5663], ["H", 0.8851, 0.5145, 0.2333], ["H", 0.5256, 0.4033, 0.1933], ["H", 0.4392, 0.9463, 0.2366], ["H", 0.2415, 0.6379, 0.3168], ["H", 0.0879, 0.5687, 0.9148], ["H", 0.4996, 0.2349, 0.8977], ["H", 0.2145, 0.8526, 0.9052], ["H", 0.6763, 0.912, 0.8967]]}, "structure_after_r2scan": {"lattice_angstrom": [[11.0, 0.0, 0.0], [-5.5, 9.526, 0.0], [0.0, 0.0, 25.017]], "sites_fractional": [["Mo", 0.164, 0.6767, 0.0479], ["S", 0.83, 0.343, 0.9857], ["S", 0.8313, 0.3439, 0.1107], ["Mo", 0.3304, 0.0098, 0.0481], ["S", 0.9963, 0.6771, 0.9857], ["S", 0.9977, 0.6775, 0.1102], ["Mo", 0.1641, 0.1772, 0.0469], ["S", 0.8305, 0.8433, 0.9851], ["S", 0.8311, 0.844, 0.1102], ["Mo", 0.3319, 0.5101, 0.0482], ["S", 0.9964, 0.1775, 0.9847], ["S", 0.9978, 0.1767, 0.1098], ["Mo", 0.4977, 0.8432, 0.0483], ["S", 0.1665, 0.5098, 0.9865], ["S", 0.1645, 0.5102, 0.1105], ["Mo", 0.4969, 0.343, 0.0478], ["S", 0.1645, 0.0102, 0.985], ["S", 0.1639, 0.0111, 0.1101], ["Mo", 0.6644, 0.6771, 0.0479], ["S", 0.3318, 0.3442, 0.9848], ["S", 0.3293, 0.3421, 0.1097], ["Mo", 0.8306, 0.0102, 0.0476], ["S", 0.498, 0.6771, 0.9855], ["S", 0.4982, 0.6767, 0.1107], ["Mo", 0.6645, 0.1768, 0.0484], ["S", 0.3316, 0.8434, 0.9859], ["S", 0.3304, 0.8431, 0.1106], ["Mo", 0.8308, 0.51, 0.048], ["S", 0.4977, 0.1758, 0.9862], ["S", 0.497, 0.1765, 0.1106], ["Mo", 0.9974, 0.8441, 0.0477], ["S", 0.664, 0.5099, 0.9854], ["S", 0.6639, 0.51, 0.1101], ["Mo", 0.9973, 0.3437, 0.0479], ["S", 0.6635, 0.0103, 0.9858], ["S", 0.6646, 0.0099, 0.1106], ["O", 0.6055, 0.8438, 0.5882], ["Y", 0.9433, 0.6574, 0.8439], ["O", 0.3365, 0.3523, 0.4423], ["Y", 0.5117, 0.4982, 0.5092], ["O", 0.3113, 0.9496, 0.5816], ["Y", 0.4498, 0.1841, 0.5741], ["Y", 0.2393, 0.1329, 0.701], ["O", 0.0934, 0.4915, 0.4516], ["O", 0.3325, 0.2973, 0.541], ["O", 0.8941, 0.1175, 0.7977], ["Ti", 0.9995, 0.6393, 0.3142], ["O", 0.4621, 0.3997, 0.3373], ["O", 0.576, 0.1192, 0.5159], ["O", 0.8616, 0.8249, 0.6204], ["O", 0.3848, 0.8672, 0.2656], ["O", 0.0038, 0.0159, 0.7314], ["O", 0.5881, 0.1468, 0.6245], ["Y", 0.6656, 0.3206, 0.8011], ["Y", 0.9573, 0.5131, 0.6195], ["O", 0.389, 0.285, 0.6427], ["Y", 0.6887, 0.446, 0.3751], ["O", 0.5904, 0.6058, 0.5971], ["O", 0.7264, 0.5547, 0.8263], ["Ti", 0.6747, 0.0372, 0.8083], ["O", 0.3519, 0.5721, 0.5604], ["O", 0.0674, 0.4033, 0.5834], ["Ti", 0.2494, 0.8556, 0.6476], ["Y", 0.9213, 0.7697, 0.6985], ["Y", 0.2467, 0.362, 0.6054], ["Y", 0.5729, 0.0239, 0.6971], ["Ti", 0.5104, 0.0341, 0.4486], ["O", 0.8093, 0.6849, 0.5207], ["O", 0.4564, 0.3449, 0.2158], ["Y", 0.9289, 0.1815, 0.7096], ["O", 0.621, 0.9554, 0.4413], ["Ti", 0.6143, 0.7597, 0.43], ["O", 0.501, 0.0289, 0.8002], ["O", 0.363, 0.1009, 0.2973], ["O", 0.9137, 0.8644, 0.8284], ["O", 0.0952, 0.6906, 0.6708], ["O", 0.7492, 0.2052, 0.8572], ["O", 0.0503, 0.7351, 0.7664], ["O", 0.2174, 0.6029, 0.7645], ["O", 0.8081, 0.5359, 0.6696], ["Ti", 0.2226, 0.1748, 0.4812], ["Y", 0.6688, 0.7239, 0.8019], ["Ti", 0.0217, 0.3679, 0.5143], ["Ti", 0.9266, 0.628, 0.4998], ["O", 0.9214, 0.4587, 0.7924], ["O", 0.0757, 0.1595, 0.6351], ["O", 0.0751, 0.7171, 0.5532], ["O", 0.4922, 0.27, 0.8637], ["Ti", 0.3101, 0.926, 0.3189], ["O", 0.6336, 0.9004, 0.7578], ["O", 0.0809, 0.0647, 0.4327], ["O", 0.3818, 0.9384, 0.3863], ["Ti", 0.7157, 0.3158, 0.49], ["O", 0.4248, 0.6631, 0.4028], ["O", 0.8859, 0.4553, 0.5352], ["Y", 0.8831, 0.068, 0.4575], ["Ti", 0.4516, 0.6839, 0.6131], ["Y", 0.3458, 0.3059, 0.8178], ["O", 0.8351, 0.222, 0.5049], ["O", 0.2198, 0.0799, 0.7913], ["O", 0.7988, 0.8646, 0.41], ["O", 0.1202, 0.9436, 0.646], ["O", 0.3819, 0.7938, 0.6472], ["Ti", 0.2096, 0.8908, 0.5192], ["Ti", 0.3087, 0.5104, 0.7392], ["Y", 0.7065, 0.0704, 0.5759], ["O", 0.8622, 0.6541, 0.3488], ["O", 0.9442, 0.4667, 0.3459], ["O", 0.3307, 0.974, 0.7047], ["Ti", 0.0195, 0.044, 0.8055], ["O", 0.6483, 0.3415, 0.2958], ["O", 0.8127, 0.4879, 0.4476], ["O", 0.6548, 0.8881, 0.8597], ["O", 0.1245, 0.2233, 0.8486], ["O", 0.587, 0.5688, 0.4193], ["O", 0.349, 0.8639, 0.4869], ["O", 0.0086, 0.4187, 0.6917], ["O", 0.4949, 0.3206, 0.7502], ["Ti", 0.0152, 0.9968, 0.5971], ["O", 0.3871, 0.5426, 0.6705], ["O", 0.326, 0.0843, 0.4813], ["O", 0.2134, 0.4328, 0.3584], ["O", 0.6172, 0.2295, 0.4246], ["O", 0.2017, 0.6859, 0.3353], ["Y", 0.2609, 0.7136, 0.4246], ["Ti", 0.4755, 0.2899, 0.283], ["O", 0.9286, 0.2206, 0.3947], ["O", 0.208, 0.3214, 0.7385], ["Y", 0.588, 0.4795, 0.6818], ["O", 0.4324, 0.5389, 0.7909], ["O", 0.0723, 0.7689, 0.4529], ["Ti", 0.0399, 0.3954, 0.3837], ["O", 0.8579, 0.9783, 0.5459], ["O", 0.1704, 0.8252, 0.8702], ["Ti", 0.0458, 0.5619, 0.7392], ["O", 0.0167, 0.5173, 0.8896], ["O", 0.1198, 0.0079, 0.5383], ["O", 0.114, 0.8483, 0.3249], ["O", 0.6078, 0.7337, 0.4991], ["O", 0.7302, 0.1859, 0.748], ["O", 0.7719, 0.0674, 0.6552], ["O", 0.0852, 0.2473, 0.5027], ["O", 0.6091, 0.3704, 0.527], ["Y", 0.9688, 0.3113, 0.849], ["Y", 0.2774, 0.9171, 0.7944], ["Y", 0.9924, 0.8617, 0.3928], ["O", 0.9521, 0.5962, 0.2445], ["Ti", 0.3861, 0.4698, 0.3863], ["O", 0.7055, 0.6832, 0.7227], ["Ti", 0.7322, 0.7791, 0.5658], ["H", 0.8686, 0.5065, 0.2381], ["H", 0.5359, 0.4137, 0.1957], ["H", 0.4487, 0.9364, 0.2407], ["H", 0.2396, 0.6326, 0.3184], ["H", 0.1068, 0.585, 0.904], ["H", 0.4935, 0.2146, 0.8931], ["H", 0.2115, 0.8585, 0.9049], ["H", 0.6883, 0.9165, 0.8956]]}, "definitions": "The barrier for holes is the channel's valence edge less the insulator's, and that for electrons is the insulator's conduction edge less the channel's. By our own rule, the glass's valence edge passes over one filled level for every 20 anions, which in oxides usually puts it 0.2 to 0.7 eV under the highest, and with nitrogen can put it further. Its conduction edge passes over up to as many empty levels that are spread over fewer than ten atoms.", "run_times": ["r²SCAN and HSE06 on the channel in our DFT code, 2 runs (3 to 12 atoms): 8 to 30 s each on 16 vCPUs (AMD EPYC, Intel Xeon).", "melt, quench and vibrations of the glass with PET-MAD, 6 runs (99 atoms): 2,020 to 2,360 s each on 4 vCPUs (AMD EPYC).", "r²SCAN relaxation of the glass in our DFT code, 6 runs (99 atoms): 101 to 805 s each on 16 vCPUs (AMD EPYC, Intel Xeon).", "levels of the glass in our DFT code, once with HSE06 and twice with dielectric-dependent PBE0, 6 runs (99 atoms): 215 to 1,195 s each on 16 vCPUs (AMD EPYC, Intel Xeon).", "melt and quench of the film with PET-MAD, 16 runs (122 atoms): 1,054 to 2,323 s each on 4 vCPUs (AMD EPYC, Intel Xeon).", "relaxation of the sheet on the film with PET-MAD and D3, 16 runs (158 atoms): 390 to 633 s each on 4 vCPUs (AMD EPYC, Intel Xeon).", "r²SCAN+rVV10 relaxation of the stack in our DFT code, 16 runs (158 atoms): 59 to 191 s each on 16 vCPUs (AMD EPYC, Intel Xeon)."]}